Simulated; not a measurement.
{"formula": "Cu2HgSnTe2S2", "space_group": "C2", "property": "phonon spectrum", "method": {"name": "harmonic phonons by finite displacements in r²SCAN+rVV10", "program": "The DFT code for the forces and phonopy 4.13 for the dynamical matrices, with our own scripts for the force constants, their interpolation and the sums", "known_error": "In our tests on crystals that r²SCAN makes metals without moments, the entropy at 298 K was typically 2% from the measured one and at worst 13% too low (13 crystals), the highest optical frequency at Γ, without any longitudinal shift, typically 4% and at worst 14% (14), and the zone's boundary wasn't tested. Those tests had phonopy's usual interpolation, and not this one, which hasn't been tested against measurement. It's least sure for the softest sound waves, which it can make too stiff or too soft, and so for the displacements, above all in layers, chains or molecules."}, "notes": ["The force constants are from frozen waves at 6 distinct wavevectors, on a superlattice that is at least 11 Å across.", "The electrons are smeared by 0.15 eV, which weakens any anomaly that comes from the Fermi surface.", "The sums over the modes are given whether or not the crystal survives to each temperature, and leave out anharmonicity, thermal expansion and the electrons' part.", "The k-points can move a metal's low modes far: in our tests a denser mesh raised one by half in one metal, and made a large imaginary one real in another.", "An instability that the Fermi surface causes between the calculated wavevectors could be missed, as could a weak one to a uniform strain.", "The Debye temperature is that of a Debye spectrum with the same mean frequency, and can lie far from the usual one, which rests on the sound waves.", "Wavevectors q are in the reciprocal axes of the conventional cell.", "The values leave out spin–orbit coupling.", "The remaining notes are on the crystal's structure and ground state.", "r²SCAN+rVV10 puts Cu's and Ag's filled d levels too high, so such a compound's gap is typically 0.6 to 1.1 eV too narrow, and can close."], "caution": "Some of these results are doubtful; see the notes after them.", "structure": {"cell": {"a": 12.928, "b": 5.87, "c": 5.886, "beta": 116}, "sites": [["Cu", "4c", 0.2498, 0, 0.3033], ["Hg", "2a", 0, 0.4863, 0], ["Sn", "2b", 0, 0.0386, 0.5], ["Te", "4c", 0.1473, 0.763, 0.8891], ["S", "4c", 0.1383, 0.251, 0.3928]], "relaxed_in": "r²SCAN+rVV10", "starting_structure": "a calculated one from the Open Quantum Materials Database"}, "values": {"has_imaginary_modes": false, "highest_frequency_cm-1": 321, "optical_frequencies_at_gamma_cm-1": [38, 40, 51, 68, 72, 78, 118, 121, 133, 140, 148, 149, 156, 164, 191, 244, 245, 263, 276, 296, 314], "frequencies_at_zone_boundary_cm-1": {"q = (1, 0, 0)": [27, 30, 37, 47, 47, 62, 64, 66, 95, 106, 126, 130, 139, 140, 148, 154, 170, 192, 246, 249, 266, 274, 299, 321], "q = (1/2, 1/2, 1/2)": [30, 33, 34, 42, 46, 51, 62, 71, 106, 112, 124, 132, 138, 139, 149, 152, 169, 192, 244, 247, 270, 274, 297, 317], "q = (1, 0, 1/2)": [35, 36, 42, 51, 59, 63, 67, 77, 105, 107, 113, 132, 137, 138, 145, 157, 162, 192, 248, 251, 268, 279, 304, 318], "q = (1/2, 1/2, 0)": [36, 37, 40, 51, 60, 63, 68, 77, 102, 104, 117, 128, 138, 139, 151, 154, 164, 190, 246, 252, 272, 276, 302, 317], "q = (0, 0, 1/2)": [36, 37, 40, 49, 62, 64, 72, 82, 90, 105, 115, 134, 135, 138, 155, 156, 162, 189, 247, 257, 266, 280, 300, 315]}, "dispersion_cm-1": {"(ζ, 0, 0)": {"ζ = 0": [0, 0, 0, 38, 40, 51, 68, 72, 78, 118, 121, 133, 140, 149, 149, 155, 164, 191, 244, 245, 263, 276, 296, 314], "ζ = 1/4*": [13, 13, 26, 38, 40, 51, 67, 71, 77, 118, 121, 133, 140, 147, 150, 153, 166, 191, 244, 246, 263, 276, 297, 315], "ζ = 1/2*": [22, 24, 39, 42, 43, 55, 65, 71, 74, 117, 123, 133, 139, 143, 149, 153, 168, 192, 245, 247, 264, 276, 297, 317], "ζ = 3/4*": [26, 29, 38, 45, 46, 61, 63, 69, 83, 113, 125, 131, 139, 140, 148, 154, 170, 192, 246, 249, 266, 275, 298, 320], "ζ = 1": [27, 30, 37, 47, 47, 62, 64, 66, 95, 106, 126, 130, 139, 140, 148, 154, 170, 192, 246, 249, 266, 274, 299, 321]}, "(0, ζ, 0)": {"ζ = 0": [0, 0, 0, 38, 40, 51, 68, 72, 78, 118, 121, 133, 140, 149, 149, 155, 164, 191, 244, 245, 263, 276, 296, 314], "ζ = 1/4*": [25, 28, 38, 44, 52, 54, 66, 74, 81, 115, 119, 132, 140, 145, 150, 154, 163, 191, 246, 248, 266, 277, 298, 315], "ζ = 1/2*": [35, 39, 40, 51, 61, 62, 71, 74, 98, 109, 116, 129, 138, 138, 151, 153, 165, 190, 248, 250, 272, 275, 302, 317], "ζ = 3/4*": [33, 35, 40, 50, 54, 63, 64, 70, 99, 108, 125, 126, 138, 139, 150, 152, 168, 191, 248, 249, 270, 274, 301, 319], "ζ = 1": [27, 30, 37, 47, 47, 62, 64, 66, 95, 106, 126, 130, 139, 140, 148, 154, 170, 192, 246, 249, 266, 274, 299, 321]}, "(0, 0, ζ)": {"ζ = 0": [0, 0, 0, 38, 40, 51, 68, 72, 78, 118, 121, 133, 140, 149, 149, 155, 164, 191, 244, 245, 263, 276, 296, 314], "ζ = 1/8*": [14, 16, 27, 40, 42, 51, 66, 72, 79, 117, 120, 133, 139, 146, 151, 155, 163, 192, 244, 247, 263, 277, 297, 314], "ζ = 1/4*": [26, 28, 39, 45, 54, 56, 65, 73, 81, 116, 118, 134, 137, 143, 153, 154, 163, 192, 245, 251, 264, 278, 298, 314], "ζ = 3/8*": [33, 34, 40, 48, 60, 63, 71, 79, 82, 111, 116, 134, 135, 140, 154, 156, 163, 190, 247, 255, 265, 279, 299, 315], "ζ = 1/2": [36, 37, 40, 49, 62, 64, 72, 82, 90, 105, 115, 134, 135, 138, 155, 156, 162, 189, 247, 257, 266, 280, 300, 315]}}, "density_of_states": {"bin_width_cm-1": 20, "percent_of_modes": [0, 12, 11, 11, 2, 8, 13, 10, 4, 4, 0, 0, 8, 8, 2, 6, 0]}, "mean_frequency_cm-1": 144, "mean_frequency_by_element_cm-1": {"Cu": 116, "Hg": 59, "Sn": 131, "Te": 115, "S": 250}, "debye_temperature_of_the_mean_frequency_K": 276, "widest_gap_cm-1": 52, "branch_groups": [{"branches": 17, "range_cm-1": [0, 170], "kinetic_energy_percent": {"Cu": 33, "Te": 33, "Hg": 17, "Sn": 13}}, {"branches": 1, "range_cm-1": [189, 192], "kinetic_energy_percent": {"Sn": 56, "Te": 41}}, {"branches": 4, "range_cm-1": [244, 280], "kinetic_energy_percent": {"S": 87, "Cu": 11}}, {"branches": 1, "range_cm-1": [296, 304], "kinetic_energy_percent": {"S": 89}}, {"branches": 1, "range_cm-1": [314, 321], "kinetic_energy_percent": {"S": 82, "Sn": 17}}], "zero_point_energy_meV_per_atom": 26.7, "vibrational_free_energy_meV_per_atom": {"50 K": 25, "100 K": 19, "200 K": -7, "298 K": -44, "600 K": -199, "1000 K": -465}, "vibrational_entropy_J_per_K_mol_atoms": {"50 K": 7.6, "100 K": 17.2, "200 K": 31.2, "298 K": 40.4, "600 K": 57.3, "1000 K": 70.0}, "isochoric_heat_capacity_J_per_K_mol_atoms": {"50 K": 10.4, "100 K": 17.4, "200 K": 22.3, "298 K": 23.7, "600 K": 24.6, "1000 K": 24.8}, "isochoric_specific_heat_at_298_K_J_per_g_K": 0.247, "mean_on_site_force_constant_N_per_m": {"Cu": 62, "Hg": 64, "Sn": 164, "Te": 118, "S": 127}, "rms_displacement_along_one_axis_at_298_K_Å": {"Cu": 0.138, "Hg": 0.151, "Sn": 0.107, "Te": 0.111, "S": 0.111}, "rms_displacement_along_one_axis_at_0_K_Å": {"Cu": 0.054, "Hg": 0.044, "Sn": 0.04, "Te": 0.04, "S": 0.052}, "rms_displacement_by_axis_at_298_K_Å": {"Cu": {"a": 0.138, "b": 0.137, "c": 0.138}, "Hg": {"a": 0.139, "b": 0.153, "c": 0.157}, "Sn": {"a": 0.102, "b": 0.109, "c": 0.11}, "Te": {"a": 0.113, "b": 0.111, "c": 0.111}, "S": {"a": 0.107, "b": 0.112, "c": 0.112}}}, "ground_state": {"method": "r²SCAN+rVV10", "program": "dft", "energy_above_hull_meV_per_atom": 53, "magnetic_order": "none"}, "notes_on_the_results": {"notes": ["For the interpolation, each force constant is shared among its pair's periodic images, with weights that fall as the seventh power of their distance, and the shares are then adjusted to meet Born and Huang's conditions of rotational invariance and zero stress. That leaves the modes at the superlattice's own wavevectors as they were calculated.", "The zone's boundary is listed only where a wave doubles the cell. The softest mode there has 64% of its kinetic energy on Hg, 15% on Te and 11% on Cu. Hg moves furthest.", "It's calculated as a metal, without LO–TO splitting, so if the real crystal has a gap, the top of each band of modes may be too low.", "The dispersion's lines are in the reciprocal axes of the conventional cell, and run from Γ up to the wave that doubles the primitive cell. A point with * is interpolated, which is least sure for the lowest branches, and can make a real mode imaginary, or an imaginary one real."]}, "run_times": {"this_property": ["r²SCAN+rVV10 single point, 114 runs: from 15 s (8 atoms, 480 k-points) to 80 s (16 atoms, 240 k-points) on 16 vCPUs (AMD EPYC), summing to 88 min.", "phonopy, phonon spectrum and thermal properties from given force constants (8 atoms): 2 s on 4 vCPUs (AMD EPYC).", "phonopy, phonon spectrum and thermal properties from given force constants (8 atoms): 2 s on 1 vCPU (Intel Xeon).", "phonopy, phonon density of states from given force constants (8 atoms): 1 s on 1 vCPU (Intel Xeon).", "phonopy, phonon dispersion from given force constants (8 atoms): 1 s on 1 vCPU (Intel Xeon).", "Together these used 24 vCPU-hours."]}}